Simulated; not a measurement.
{"material": "amorphous Zn₀.₉Al₀.₁O₁.₀₅ on 4H-SiC", "family": "amorphous insulators on GaN and silicon carbide", "design": {"channel": "4H-SiC", "host": "Zn", "guest": "Al", "share": 0.1, "nitrogen": 0}, "what": "one cell of amorphous Zn₀.₉Al₀.₁O₁.₀₅", "formula": "Al6Zn58O67", "method": "Quenched from the melt with the learned potential PET-MAD, which also gave the vibrations, and relaxed with its cell in r²SCAN (our DFT code). The gap with vibrations is from one snapshot, so its difference from the gap at rest is noisy. A gap is at Γ. It passes over one filled level for every 20 anions, and up to as many empty ones that are spread over fewer than ten atoms. The optical permittivity is from r²SCAN in VASP.", "check_against_measurements": {"summary": "Barriers for holes were compared with 18 photoemission values from three groups, mostly of simple oxides on GaN. A change of insulator within one group's values was 0.63 eV off, against 1.03 eV for predicting no change, but among the metal oxides alone it was hardly better than predicting no change. Barriers for electrons failed the same check (1.6 eV off, no better than no change), and oxynitrides, the interface's own dipole and the other properties are unchecked.", "properties": {"barrier for holes": {"bar": "missed, with an error in a change of 0.63 eV, where 0.5 was allowed and predicting no change gives 1.03", "least_change_taken_as_resolved": "0.65 eV"}}, "failed": {"barrier for electrons": "an error in a change of 1.63 eV, against a bar of 0.50 and 1.60 for predicting no change"}}, "known_limit": "Against 12 measured cases on GaN and SiC, ten of this method's conduction edges were within about 0.8 eV, as often high as low. MgO's was about 3 eV too low, and that of an oxide of Al and Ti 1.5 eV too high. So a change in the barrier for electrons between insulators was no better than predicting none.", "caveats": ["By our own rule, a cell is partly crystallised if its cations' strongest Bragg peak is over half a perfect crystal's. Glassy ones have 0.15 to 0.4 of it, and some lie between.", "The hybrid's gaps of these glasses can miss those of real films by about 2 eV either way. Silica's is 9.9 eV against a measured 8.9 (Afanas'ev and Stesmans, 2000), and MgO's barriers on GaN are 2.3 eV for holes and 0.1 for electrons, against a measured 1.2 and 2.8 (Supardan and colleagues, 2019)."], "quench_ps": 15.3, "partly_crystallised": false, "density_g_cm3": 5.249, "optical_permittivity_zz": 3.812, "gap_ev": {"r2scan": 1.439, "hse06": 2.632, "dielectric_dependent_pbe0": 3.474, "dielectric_dependent_pbe0_with_vibrations": 3.484}, "cations": {"Al": {"anions_around": 4.0, "median_bond_angstrom": 1.766}, "Zn": {"anions_around": 4.121, "median_bond_angstrom": 1.991}}, "largest_force_left_ev_angstrom": 0.021, "structure_from_learned_potential": {"lattice_angstrom": [[11.783, 0.0, 0.0], [0.0, 11.783, 0.0], [0.0, 0.0, 11.783]], "sites_fractional": [["Zn", 0.4331, 0.305, 0.0322], ["Zn", 0.9732, 0.9603, 0.7901], ["Zn", 0.2971, 0.9916, 0.9918], ["O", 0.4934, 0.7537, 0.5146], ["O", 0.4708, 0.2409, 0.1886], ["Al", 0.8644, 0.2099, 0.1917], ["Zn", 0.6694, 0.3564, 0.9267], ["Al", 0.5808, 0.1206, 0.5856], ["Zn", 0.0412, 0.1956, 0.5515], ["O", 0.5637, 0.9667, 0.2778], ["O", 0.9628, 0.7087, 0.3316], ["Zn", 0.9608, 0.8358, 0.1911], ["O", 0.5446, 0.7202, 0.1556], ["O", 0.2863, 0.1064, 0.2975], ["O", 0.7385, 0.4503, 0.6016], ["O", 0.3343, 0.8369, 0.2275], ["O", 0.9411, 0.2431, 0.6767], ["O", 0.3403, 0.6096, 0.7408], ["Zn", 0.6002, 0.7057, 0.8569], ["Zn", 0.4355, 0.4906, 0.826], ["Al", 0.6049, 0.4817, 0.6619], ["O", 0.3298, 0.6191, 0.1217], ["Zn", 0.9765, 0.7179, 0.6992], ["O", 0.7332, 0.7131, 0.952], ["O", 0.2535, 0.6584, 0.5009], ["Zn", 0.0426, 0.6043, 0.2155], ["Zn", 0.2057, 0.8718, 0.7898], ["O", 0.0198, 0.2295, 0.1792], ["O", 0.5579, 0.2215, 0.9512], ["Zn", 0.4848, 0.2498, 0.8016], ["O", 0.154, 0.8751, 0.4541], ["Zn", 0.8482, 0.5717, 0.5958], ["O", 0.9817, 0.4672, 0.1345], ["Zn", 0.0355, 0.4629, 0.4834], ["Zn", 0.0488, 0.489, 0.9779], ["Zn", 0.0841, 0.71, 0.4575], ["Zn", 0.4075, 0.692, 0.2601], ["Zn", 0.9331, 0.0504, 0.3494], ["O", 0.7883, 0.8362, 0.1687], ["O", 0.2536, 0.8211, 0.9523], ["Zn", 0.7989, 0.1418, 0.741], ["Zn", 0.1376, 0.1017, 0.2233], ["O", 0.3646, 0.3442, 0.8725], ["O", 0.0822, 0.3124, 0.4459], ["Zn", 0.0263, 0.3654, 0.2849], ["Zn", 0.2135, 0.3944, 0.8244], ["O", 0.3019, 0.033, 0.8333], ["O", 0.3318, 0.8518, 0.6877], ["O", 0.975, 0.0528, 0.5085], ["Zn", 0.2425, 0.7642, 0.1105], ["Zn", 0.7881, 0.8683, 0.0024], ["Zn", 0.2306, 0.0961, 0.7093], ["O", 0.5481, 0.4297, 0.063], ["Al", 0.8315, 0.4622, 0.1048], ["Zn", 0.1341, 0.2504, 0.0469], ["Zn", 0.7047, 0.6998, 0.1367], ["O", 0.7708, 0.5663, 0.1922], ["Zn", 0.3026, 0.8207, 0.5298], ["O", 0.8049, 0.0872, 0.1321], ["O", 0.6987, 0.9852, 0.9258], ["Zn", 0.5665, 0.0654, 0.9762], ["O", 0.7748, 0.6697, 0.478], ["O", 0.9682, 0.8185, 0.5654], ["Zn", 0.0325, 0.0171, 0.0269], ["O", 0.2632, 0.3303, 0.1158], ["O", 0.423, 0.559, 0.3385], ["Zn", 0.9613, 0.2544, 0.8429], ["O", 0.6231, 0.9781, 0.5579], ["Zn", 0.4956, 0.3485, 0.4479], ["Al", 0.0582, 0.9374, 0.5529], ["O", 0.0223, 0.5934, 0.5759], ["Zn", 0.7282, 0.9732, 0.24], ["Zn", 0.4638, 0.0865, 0.2238], ["O", 0.9619, 0.6182, 0.9488], ["O", 0.8944, 0.4422, 0.3883], ["O", 0.2059, 0.5322, 0.9318], ["Zn", 0.4294, 0.5981, 0.4952], ["O", 0.8521, 0.1949, 0.339], ["O", 0.3729, 0.9534, 0.4562], ["O", 0.8439, 0.6345, 0.7477], ["O", 0.0318, 0.9795, 0.242], ["Zn", 0.2567, 0.9339, 0.3343], ["Zn", 0.681, 0.9295, 0.7605], ["O", 0.6251, 0.37, 0.3542], ["O", 0.6003, 0.6301, 0.6971], ["O", 0.0857, 0.7339, 0.1294], ["O", 0.0526, 0.8086, 0.8091], ["O", 0.9495, 0.8841, 0.0129], ["Zn", 0.6401, 0.7022, 0.5508], ["Zn", 0.4903, 0.8717, 0.1543], ["O", 0.1075, 0.9844, 0.6861], ["O", 0.4713, 0.6258, 0.9181], ["Zn", 0.4483, 0.7299, 0.6928], ["Zn", 0.2746, 0.5054, 0.3485], ["Zn", 0.8639, 0.804, 0.434], ["Zn", 0.0442, 0.7556, 0.9659], ["O", 0.8033, 0.9465, 0.3886], ["O", 0.5759, 0.3999, 0.7837], ["Zn", 0.2658, 0.483, 0.0767], ["Zn", 0.8146, 0.3173, 0.6162], ["Zn", 0.7739, 0.332, 0.3796], ["O", 0.8234, 0.9819, 0.7082], ["O", 0.9618, 0.091, 0.8947], ["Zn", 0.6019, 0.3564, 0.1984], ["O", 0.12, 0.5083, 0.3253], ["Zn", 0.8321, 0.5868, 0.3405], ["O", 0.175, 0.0854, 0.0568], ["Zn", 0.3244, 0.2742, 0.2605], ["Zn", 0.2326, 0.3285, 0.5322], ["O", 0.4926, 0.4664, 0.566], ["Zn", 0.4351, 0.9696, 0.7526], ["Zn", 0.5307, 0.9147, 0.4385], ["O", 0.5476, 0.8475, 0.7823], ["O", 0.7849, 0.4771, 0.9602], ["Zn", 0.2218, 0.5674, 0.6336], ["O", 0.7829, 0.3278, 0.1494], ["O", 0.22, 0.1663, 0.5709], ["Zn", 0.7917, 0.0189, 0.5388], ["O", 0.721, 0.1793, 0.5931], ["Zn", 0.8051, 0.1104, 0.9709], ["Zn", 0.495, 0.5815, 0.0742], ["Zn", 0.3424, 0.1154, 0.4684], ["O", 0.5176, 0.1114, 0.7222], ["O", 0.3292, 0.3523, 0.4027], ["Al", 0.8274, 0.6071, 0.8931], ["O", 0.4463, 0.0014, 0.0648], ["O", 0.0802, 0.334, 0.9161], ["O", 0.7899, 0.2421, 0.8697], ["O", 0.1924, 0.4132, 0.6643], ["O", 0.4877, 0.1864, 0.4925], ["Zn", 0.3054, 0.6683, 0.899]]}, "structure_after_r2scan": {"lattice_angstrom": [[11.828, 0.228, 0.278], [0.228, 11.634, -0.254], [0.278, -0.254, 11.571]], "sites_fractional": [["Zn", 0.4186, 0.2996, 0.0333], ["Zn", 0.961, 0.9907, 0.8027], ["Zn", 0.2941, 0.9864, 0.983], ["O", 0.497, 0.7351, 0.4612], ["O", 0.4603, 0.2544, 0.206], ["Al", 0.8802, 0.2173, 0.2068], ["Zn", 0.6592, 0.3648, 0.9364], ["Al", 0.5901, 0.1014, 0.5683], ["Zn", 0.0484, 0.1902, 0.558], ["O", 0.5717, 0.9745, 0.2635], ["O", 0.9694, 0.7055, 0.3412], ["Zn", 0.9625, 0.8302, 0.2144], ["O", 0.547, 0.724, 0.1608], ["O", 0.2841, 0.1043, 0.3084], ["O", 0.7437, 0.4282, 0.5899], ["O", 0.3316, 0.8393, 0.2326], ["O", 0.9432, 0.2761, 0.6739], ["O", 0.328, 0.569, 0.765], ["Zn", 0.6274, 0.7106, 0.8291], ["Zn", 0.4435, 0.4747, 0.8408], ["Al", 0.6086, 0.4655, 0.6519], ["O", 0.3327, 0.6311, 0.1053], ["Zn", 0.9662, 0.7012, 0.7124], ["O", 0.7272, 0.7213, 0.9644], ["O", 0.2289, 0.6359, 0.5099], ["Zn", 0.047, 0.6044, 0.2088], ["Zn", 0.2193, 0.8484, 0.7786], ["O", 0.0316, 0.2385, 0.1978], ["O", 0.5536, 0.2192, 0.9559], ["Zn", 0.4977, 0.2339, 0.7987], ["O", 0.1657, 0.8591, 0.4669], ["Zn", 0.8115, 0.5773, 0.5969], ["O", 0.9755, 0.4845, 0.1226], ["Zn", 0.0067, 0.4199, 0.6115], ["Zn", 0.0445, 0.4925, 0.9675], ["Zn", 0.0725, 0.6872, 0.4768], ["Zn", 0.4041, 0.6892, 0.2576], ["Zn", 0.9495, 0.0543, 0.3525], ["O", 0.8072, 0.8384, 0.1607], ["O", 0.2407, 0.8185, 0.9516], ["Zn", 0.7885, 0.2078, 0.7128], ["Zn", 0.1493, 0.1013, 0.2182], ["O", 0.3671, 0.3275, 0.8643], ["O", 0.0749, 0.3257, 0.4703], ["Zn", 0.0356, 0.3786, 0.3179], ["Zn", 0.2205, 0.3959, 0.8328], ["O", 0.3216, 0.0101, 0.8189], ["O", 0.3587, 0.8092, 0.6819], ["O", 0.9959, 0.0448, 0.5112], ["Zn", 0.2321, 0.7767, 0.1203], ["Zn", 0.8057, 0.8675, 0.9925], ["Zn", 0.2292, 0.0847, 0.7206], ["O", 0.5304, 0.4393, 0.0535], ["Al", 0.8326, 0.4686, 0.1041], ["Zn", 0.13, 0.2519, 0.0455], ["Zn", 0.709, 0.7082, 0.1429], ["O", 0.7613, 0.5671, 0.2088], ["Zn", 0.3237, 0.786, 0.5186], ["O", 0.8269, 0.0921, 0.1392], ["O", 0.7051, 0.9934, 0.9408], ["Zn", 0.5623, 0.0645, 0.9893], ["O", 0.7543, 0.6894, 0.4855], ["O", 0.9664, 0.8148, 0.5808], ["Zn", 0.0148, 0.0158, 0.0446], ["O", 0.2639, 0.3226, 0.1138], ["O", 0.4136, 0.5414, 0.3123], ["Zn", 0.9557, 0.2647, 0.8457], ["O", 0.6321, 0.9558, 0.53], ["Zn", 0.4861, 0.3284, 0.4557], ["Al", 0.0649, 0.9237, 0.5673], ["O", 0.9817, 0.5778, 0.5807], ["Zn", 0.7405, 0.9817, 0.2405], ["Zn", 0.4616, 0.097, 0.2315], ["O", 0.9633, 0.6226, 0.9169], ["O", 0.8795, 0.4377, 0.3765], ["O", 0.2033, 0.5228, 0.9601], ["Zn", 0.5153, 0.5658, 0.4425], ["O", 0.8573, 0.1997, 0.3567], ["O", 0.3776, 0.9477, 0.4722], ["O", 0.8107, 0.6512, 0.7535], ["O", 0.0354, 0.9806, 0.2216], ["Zn", 0.2589, 0.9356, 0.3551], ["Zn", 0.6884, 0.974, 0.7712], ["O", 0.5939, 0.4146, 0.3577], ["O", 0.5975, 0.6199, 0.6754], ["O", 0.0772, 0.7378, 0.1182], ["O", 0.1168, 0.7204, 0.7656], ["O", 0.9616, 0.8882, 0.9388], ["Zn", 0.6218, 0.7681, 0.5763], ["Zn", 0.4855, 0.8745, 0.1496], ["O", 0.108, 0.9683, 0.7076], ["O", 0.4863, 0.6406, 0.8933], ["Zn", 0.4402, 0.6677, 0.7086], ["Zn", 0.2679, 0.5145, 0.3917], ["Zn", 0.859, 0.8081, 0.4568], ["Zn", 0.0637, 0.7491, 0.9422], ["O", 0.8259, 0.9485, 0.3831], ["O", 0.5825, 0.3898, 0.7796], ["Zn", 0.2455, 0.4913, 0.1188], ["Zn", 0.8104, 0.3074, 0.4854], ["Zn", 0.7403, 0.4069, 0.3018], ["O", 0.8287, 0.0257, 0.709], ["O", 0.9626, 0.1161, 0.9209], ["Zn", 0.5131, 0.4156, 0.2176], ["O", 0.1528, 0.4963, 0.2759], ["Zn", 0.8401, 0.5992, 0.3552], ["O", 0.1698, 0.0823, 0.0498], ["Zn", 0.3015, 0.2806, 0.2682], ["Zn", 0.2235, 0.3387, 0.5508], ["O", 0.4917, 0.4568, 0.5656], ["Zn", 0.4529, 0.9403, 0.7285], ["Zn", 0.5293, 0.9019, 0.4114], ["O", 0.5956, 0.8471, 0.7404], ["O", 0.7797, 0.4863, 0.9661], ["Zn", 0.1963, 0.5905, 0.6731], ["O", 0.7992, 0.3317, 0.153], ["O", 0.219, 0.1714, 0.5916], ["Zn", 0.8075, 0.0223, 0.5401], ["O", 0.7191, 0.1772, 0.5673], ["Zn", 0.799, 0.13, 0.977], ["Zn", 0.4999, 0.6034, 0.0517], ["Zn", 0.3394, 0.1122, 0.4803], ["O", 0.5427, 0.0904, 0.7159], ["O", 0.3215, 0.3507, 0.4184], ["Al", 0.8213, 0.6117, 0.8974], ["O", 0.4358, 0.0036, 0.0672], ["O", 0.0815, 0.3313, 0.9135], ["O", 0.7833, 0.256, 0.8723], ["O", 0.16, 0.4267, 0.6825], ["O", 0.4906, 0.1691, 0.4852], ["Zn", 0.3004, 0.6524, 0.9219]]}, "run_times": ["r²SCAN and HSE06 on the channel's crystal in our DFT code (8 atoms): 8 s on 16 vCPUs (Intel Xeon).", "melt, quench and vibrations of the glass with PET-MAD, 6 runs (131 atoms): 2,830 to 7,394 s each on 4 vCPUs (AMD EPYC).", "r²SCAN relaxation of the glass in our DFT code, 6 runs (131 atoms): 247 to 919 s each on 16 vCPUs (AMD EPYC).", "levels of the glass in our DFT code, once with HSE06 and twice with dielectric-dependent PBE0, 6 runs (131 atoms): 426 to 666 s each on 16 vCPUs (AMD EPYC).", "melt and quench of the insulator on the channel with PET-MAD, 10 runs (309 atoms): 797 to 2,002 s each on 16 vCPUs (AMD EPYC, Intel Xeon).", "r²SCAN relaxation of the stack in our DFT code, 10 runs (405 atoms): 226 to 1,114 s each on 16 vCPUs (AMD EPYC, Intel Xeon)."]}